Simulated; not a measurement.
{"formula": "K4GeO3(NH2)2", "space_group": "P2_1/c", "property": "elastic stiffness", "method": {"name": "r²SCAN, from the stresses under strains of about 1% with the atoms relaxed, at 0 K", "program": "dft", "known_error": "In our tests of r²SCAN on semiconductors and insulators without moments, the bulk modulus was typically 6% from the measured one (167 crystals), and the shear modulus 4%, mostly too high (57)."}, "notes": ["The constants are the independent ones, in Voigt's notation, with x along a and y in the plane of a and b.", "The first three moduli are a polycrystal's, as Hill's means of Reuss's and Voigt's bounds, and they give the sound speeds and the Debye temperature. The hydrostatic bulk modulus is a single crystal's, in the limit of zero pressure. The minimum conductivity is Cahill's estimate of what vibrations alone would carry in the same solid fully disordered, at high temperature, and isn't the crystal's.", "An elastically stable crystal can still have unstable vibrations.", "The remaining notes are on the crystal's structure and ground state.", "The gap in r²SCAN is typically 20 to 30% too narrow, by our tests."], "structure": {"cell": {"a": 10.868, "b": 6.426, "c": 12.182, "beta": 105.73}, "sites": [["K", "4e", 0.0136, 0.1211, 0.3527], ["K", "4e", 0.1353, 0.1053, 0.1134], ["K", "4e", 0.3031, 0.6154, 0.1753], ["K", "4e", 0.352, 0.1858, 0.3995], ["Ge", "4e", 0.1981, 0.6936, 0.3999], ["O", "4e", 0.1072, 0.7334, 0.9925], ["O", "4e", 0.1565, 0.0516, 0.838], ["O", "4e", 0.1977, 0.6196, 0.7955], ["N", "4e", 0.3726, 0.6888, 0.492], ["N", "4e", 0.3991, 0.2261, 0.1644], ["H", "4e", 0.388, 0.554, 0.5389], ["H", "4e", 0.435, 0.0831, 0.1937], ["H", "4e", 0.4309, 0.678, 0.4391], ["H", "4e", 0.4807, 0.1879, 0.6736]], "relaxed_in": "r²SCAN", "starting_structure": "a calculated one from the Materials Project"}, "values": {"bulk_modulus_GPa": 26.6, "shear_modulus_GPa": 12.3, "young_modulus_GPa": 31.9, "poisson_ratio": 0.3, "elastically_stable": true, "elastic_constants_GPa": {"C11": 41.9, "C12": 21.5, "C13": 19.8, "C22": 37.9, "C23": 14.2, "C33": 50.6, "C44": 9.3, "C55": 18.8, "C66": 11.2, "C15": 1.3, "C25": 0.0, "C35": -1.1, "C46": 0.0}, "density_g_per_cm3": 2.51, "hydrostatic_bulk_modulus_GPa": 26.5, "bulk_modulus_bounds_GPa": [26.5, 26.8], "shear_modulus_bounds_GPa": [11.7, 12.9], "universal_anisotropy_index": 0.5, "bulk_over_shear_modulus": 2.17, "young_moduli_along_x_y_z_GPa": [26.5, 26.5, 40.5], "linear_compressibilities_along_x_y_z_per_TPa": [10.2, 16.4, 11.2], "longitudinal_sound_speed_km_per_s": 4.14, "transverse_sound_speed_km_per_s": 2.21, "mean_sound_speed_km_per_s": 2.47, "debye_temperature_K": 301, "minimum_lattice_thermal_conductivity_W_per_m_K": 0.8}, "ground_state": {"method": "r²SCAN", "program": "dft", "energy_above_hull_meV_per_atom": 1, "magnetic_order": "none"}, "run_times": {"this_property": ["r²SCAN relaxation in a fixed cell for the elastic constants, 9 runs (56 atoms, 32 k-points): from 63 s (4 steps) to 3.1 min (7 steps) on 16 vCPUs (Intel Xeon), summing to 18 min."]}}